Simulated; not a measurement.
{"formula": "Y2FeCuC", "space_group": "P4/mmm", "property": "magnetic moments under pressure", "method": {"name": "r²SCAN, from cells of slightly less and more volume with the shape and atoms relaxed, at 0 K", "program": "dft", "known_error": "In our tests of r²SCAN on three strongly magnetic metals, the net moment's fall with pressure was within 12% of the measured one in two of them, but three times too small in YFe₂, and in 29 crystals whose d ln m/d ln V was 1 or more, another meta-GGA found no magnetic order in half, and typically differed by a factor of two in the rest."}, "notes": ["The remaining notes are on the crystal's structure and ground state.", "r²SCAN puts the magnetic metals Cr, Fe and Co too low in energy beside many of their compounds, so one that has been made can seem unstable, most of all where that element is among its competing phases.", "r²SCAN can give a metal moments that are too large, or that the real one lacks, and can choose the wrong order."], "values": {"log_moment_slope_with_log_volume": 1.3, "hydrostatic_bulk_modulus_GPa": 98.6}, "structure": {"cell": {"a": 4.939, "c": 3.695}, "sites": [["Y", "2e", 0, 0.5, 0.5], ["Fe", "1a", 0, 0, 0], ["Cu", "1c", 0.5, 0.5, 0], ["C", "1b", 0, 0, 0.5]], "relaxed_in": "r²SCAN", "starting_structure": "a calculated one from the Alexandria database"}, "ground_state": {"method": "r²SCAN", "program": "dft", "energy_above_hull_meV_per_atom": 26, "magnetic_order": "antiferromagnetic"}, "notes_on_the_results": {"notes": ["With 2% less and more volume (steps of 0.02 in ln V), and the shape and atoms relaxed, in the same magnetic order, the pressure changes by +2.05 and −1.89 GPa, which is a bulk modulus of 98.6 GPa. Each 1% of volume changes a by 0.36% and c by 0.28%.", "The integral of the spin density's size, which is 0.57 μB per atom, changes by −2.65% when squeezed and by +2.57% when stretched, so d ln m/d ln V is 1.30."]}, "run_times": {"this_property": ["r²SCAN relaxation in a fixed cell, 5 runs (10 atoms, 490 k-points, spin-polarised, 1 step): 10 to 23 s each on 16 vCPUs, summing to 70 s."]}}